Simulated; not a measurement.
{"formula": "LaCu2O4", "space_group": "I4_1/a", "property": "a calculation that gave no result", "of": {"calculation": "the phonons' Boltzmann equation", "settings": {"functional": "r2SCAN", "temperature": 300, "grain": 100}}, "method": {"name": "the phonons' Boltzmann equation, for the crystal as relaxed in r²SCAN", "program": "dft"}, "notes": ["The remaining notes are on the crystal's structure and ground state.", "r²SCAN can choose the wrong magnetic order, or give one to a crystal that really has none."], "caution": "The crystal's structure or ground state is in some doubt; see the notes after the results.", "structure": {"origin_choice": 2, "cell": {"a": 5.879, "c": 9.746}, "sites": [["La", "4a", 0, 0.25, 0.125], ["Cu", "8d", 0, 0, 0.5], ["O", "16f", 0.143, 0.0248, 0.3261]], "relaxed_in": "r²SCAN", "starting_structure": "a calculated one from the Alexandria database"}, "ground_state": {"method": "r²SCAN", "program": "dft", "energy_above_hull_meV_per_atom": 0, "magnetic_order": "antiferromagnetic"}, "notes_on_the_results": {"notes": ["The conductivity isn't settled, since in 2 of the first 2 pairs of displaced supercells the electrons settled with other magnetic moments than the crystal's at rest.", "The remaining notes are on the crystal's structure and ground state.", "In its magnetic order, a distortion strains the crystal by up to 1.5% and shifts atoms by up to 0.05 Å, which is averaged out in the structure that is given.", "Without a U, the gap in r²SCAN of a compound with moments on an open d shell can be several times too narrow."]}, "run_times": {"this_calculation": ["Drawing of randomly displaced supercells: 2 s on 4 vCPUs (AMD EPYC).", "r²SCAN single point, 4 runs (spin-polarised): from 63 s (42 atoms, 32 k-points) to 4.3 min (70 atoms, 20 k-points) on 16 vCPUs (AMD EPYC), summing to 9.8 min.", "Together these used 2.6 vCPU-hours."]}}